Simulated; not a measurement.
{"formula": "PoS2", "space_group": "C2/m", "property": "refractive index and optical absorption", "method": {"name": "r²SCAN with spin–orbit coupling, by independent particles, with the shift that would give HSE06's gap without the coupling, and without excitons, local fields or phonons", "program": "dft", "known_error": "In our tests it missed 15 measured gaps of compounds of Tl, Pb or Bi by 0.4 eV on average, mostly too low, and eight refractive indices were 4% too high."}, "notes": ["Each transition is smeared by 0.1 eV, which limits how well an onset is placed.", "Local fields would lower the index and the absorption most for light polarised perpendicular to its layers. In our tests on four layered semiconductors, that index less the one within the layers was 0.2 to 0.6 too high, so a large birefringence may be half the real one, and a small one many times too small or of the wrong sign.", "The remaining notes are on the crystal's structure and ground state.", "Nearly all the compounds of Po from which the hull is built are copies of like elements' compounds, so a missing competing phase is likelier than usual.", "Without spin–orbit coupling, the gap in r²SCAN+rVV10 of a compound of Pb, Bi or Po can be far wider than the real one, as it is in PbTe and Bi₂Te₃.", "With spin–orbit coupling a gap in r²SCAN+rVV10 is usually too narrow, so it needn't be nearer the real one than the gap without."], "structure": {"cell": {"a": 8.216, "b": 3.912, "c": 5.029, "beta": 91.37}, "sites": [["Po", "2a", 0, 0, 0], ["S", "4i", 0.4047, 0, 0.358]], "relaxed_in": "r²SCAN+rVV10", "starting_structure": "a guess, made by putting other elements into another crystal's structure, with its cell estimated from like compounds, by learned potentials and a fit to DFT's volumes"}, "values": {"refractive_index_at_long_wavelengths": 3.41, "electronic_permittivity": 11.9, "refractive_index_at_589_nm": 4.74, "refractive_index_at_589_nm_by_polarisation": {"at 13° from a": 3.21, "along b": 5.2, "at 11° from c": 5.8}, "birefringence_at_long_wavelengths": 1.156, "birefringence_at_589_nm": 2.588, "abbe_number": null, "onset_of_direct_absorption_at_1_per_μm_eV": 1.38, "onset_above_band_gap_eV": 0.13, "onset_of_direct_absorption_at_10_per_μm_eV": 1.95, "direct_absorption_at_589_nm_per_μm": 28, "efficiency_of_an_ideal_solar_cell_0.5_μm_thick_by_direct_absorption_percent": 29.1}, "ground_state": {"method": "r²SCAN+rVV10", "program": "dft", "energy_above_hull_meV_per_atom": 11, "magnetic_order": "none"}, "notes_on_the_results": {"notes": ["Every transition is moved up by 0.47 eV, which without the coupling would make the least direct gap 2.15 eV, as in HSE06. The coupling narrows r²SCAN's least direct gap by 0.83 eV, to 0.84 eV, which the shift makes 1.31 eV. It narrows r²SCAN's band gap by 0.34 eV, and the same change turns the 1.59 eV in HSE06 into 1.25 eV.", "Some polarisation reaches 1 per μm at 1.31 eV, and at 2.02 eV all of them do, a spread of 0.71 eV. The first polarisation lies along b and the last at 13° from a, 90° apart.", "Up to 8 eV, the mean ε₂, smoothed by 0.1 eV, has peaks of 15 at 2.2 eV, 17 at 3.5 eV and 4.6 at 7.8 eV.", "Light of 589 nm lies above the direct gap, so the index there is the real part of a complex one, which we haven't tested and which can change fast with the wavelength. The mean index doesn't rise from 656 nm to 486, where it is 4.48 and 3.81, so it has no Abbe number.", "The mean indices, the absorption, its onsets and the efficiency are from n and k averaged over the three principal polarisations, whose permittivities are the eigenvalues of the complex tensor. The electronic permittivity is the mean of those eigenvalues in the static limit, and so needn't be the mean index squared. At 589 nm the three polarisations have indices of 3.21, 5.20 and 5.80, and coefficients 4πk/λ of 1.9, 41 and 42 per μm. The onsets that are given for single polarisations are for linear ones, which needn't be these. Where the polarisations differ much, a real film or powder can be far from their mean, depending on its grains' size and orientation.", "Sunlight (AM1.5G) offers 37.6 mA/cm² above the band gap of 1.25 eV, of which a film 500 nm thick on a mirror, with no reflection at its front, absorbs 33.2 by direct transitions. With only the radiative loss of a perfect absorber with that gap, a film's efficiency would be 29.1%.", "Without the coupling, by the same functional and shift, absorption would reach 1 per μm at 2.15 eV, which is 0.56 eV above its band gap of 1.59 eV; the spread between polarisations would be 0.11 eV; the index at 589 nm would be 4.55; a film's efficiency would be 13.4%.", "The remaining notes are on the crystal's structure and ground state.", "The crystal's relaxation began in space group C2 with 3 atoms in the primitive cell, and ended within 0.03 Å of the higher symmetry of space group C2/m."]}, "run_times": {"this_property": ["r²SCAN single point, 2 runs (3 atoms): 5 s (120 k-points) and 11 s (480 k-points) on 4 vCPUs (Intel Xeon).", "r²SCAN single point with band energies, 3 runs (3 atoms, 120 k-points): from 6 s (bands at 45 k-points) to 15 s (bands at 197 k-points) on 4 vCPUs (Intel Xeon), summing to 30 s.", "HSE06 single point with band energies (3 atoms, 243 k-points, bands at 13 k-points): 33 s on 16 vCPUs (Intel Xeon).", "r²SCAN+SOC single point with band energies (3 atoms, 120 k-points, with a search for the band edges over many further k-points): 65 s on 4 vCPUs (Intel Xeon).", "r²SCAN+SOC single point with independent-particle optics (3 atoms, 576 k-points, 15,552-point k-mesh for the optics, 32 empty bands): 17 min on 16 vCPUs (Intel Xeon).", "r²SCAN single point with independent-particle optics (3 atoms, 576 k-points, 15,552-point k-mesh for the optics, 16 empty bands): 3.1 min on 16 vCPUs (Intel Xeon).", "r²SCAN single point with independent-particle optics (3 atoms, 240 k-points, 16 empty bands, k·p interpolation between the k-points): 3.7 min on 4 vCPUs (Intel Xeon).", "Together these used 5.8 vCPU-hours."]}}